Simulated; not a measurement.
{"formula": "Sr3In4Ga2", "space_group": "C2/m", "property": "plasma frequency and Fermi velocity", "method": {"name": "r²SCAN", "program": "The DFT code and BoltzTraP2 26.3.1", "known_error": "In our tests on 28 metals, its plasma frequencies missed the measured ones by 13% in the median and were mostly too high, most of all in the magnets Fe and FeSn, at 1.7 and 2.6 times the measured."}, "notes": ["BoltzTraP2 interpolated the bands from 4942 irreducible k-points. The sums over the Fermi surface are at 300 K, without spin–orbit coupling. The plasma frequency is Drude's, unscreened. All electrons are taken to have one mean free path λ, which isn't calculated. Correlations that make electrons heavier are left out."], "structure": {"cell": {"a": 11.719, "b": 4.873, "c": 9.429, "beta": 105.9}, "sites": [["Sr", "2a", 0, 0, 0], ["Sr", "4i", 0.3643, 0, 0.3171], ["In", "4i", 0.1016, 0, 0.4262], ["In", "4i", 0.283, 0, 0.9394], ["Ga", "4i", 0.331, 0, 0.6705]], "relaxed_in": "r²SCAN", "starting_structure": "a calculated one from the Alexandria database"}, "values": {"plasma_frequency_eV": 2.64, "rms_fermi_velocity_1e5_m_per_s": 4.8, "resistivity_times_mean_free_path_1e-16_ohm_m2": 35.7, "lowest_plasma_frequency_eV": 2.04, "highest_plasma_frequency_eV": 3.33, "resistivity_times_mean_free_path_along_best_axis_1e-16_ohm_m2": 22.2, "resistivity_times_mean_free_path_along_worst_axis_1e-16_ohm_m2": 57.6}, "ground_state": {"method": "r²SCAN", "program": "dft", "energy_above_hull_meV_per_atom": 74, "magnetic_order": "none"}, "notes_on_the_results": {"notes": ["The plasma frequency is 3.33 eV along b, 2.37 at 2° from [10−1] and 2.04 at 11° from [101], with a root mean square of 2.64. On their own k-mesh, these sums have 0.33 states per eV and atom at the Fermi level.", "The resistivity times λ is 22.2 × 10⁻¹⁶ Ω m² along b, 46.6 at 7° from [10−1] and 57.6 at 19° from [101], with a harmonic mean of 35.7."]}, "run_times": {"this_property": ["r²SCAN single point with band energies, 10 runs (9 atoms, 192 k-points): from 9 s (bands at 86 k-points) to 83 s (bands at 2,471 k-points) on 16 vCPUs, summing to 4.8 min.", "BoltzTraP2, band interpolation and Boltzmann transport, 4 runs (9 atoms, 5 bands): from 2 s (86 irreducible k-points) to 9 s (1,675 irreducible k-points) on 4 vCPUs (AMD EPYC), summing to 16 s.", "BoltzTraP2, band interpolation and Boltzmann transport (9 atoms, 5 bands, 4,942 irreducible k-points): 58 s on 32 vCPUs (AMD EPYC).", "Together these used 1.8 vCPU-hours."]}}